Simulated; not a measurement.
{"formula": "Pd2P2O7", "space_group": "C2/c", "property": "surface energy and band edges", "of": {"face": "(1 0 0)", "termination": "half a plane of Pd, with O at 0.78 Å beneath it as cut"}, "method": {"name": "r²SCAN on a slab, with HSE06 for the band edges that are marked so", "program": "dft", "known_error": "In our tests on ten faces, ionisation energies were on average 0.4 eV off in HSE06 and 0.8 in r²SCAN, and up to 1.1 and 1.7 too low (MgO), and seven faces' affinities 0.3 and 0.4 eV off on average, and up to 0.9 and 1.2; the surface energy is untested."}, "notes": ["The band edges are the crystal's own, and leave out the face's states in the gap.", "The cut leaves half of one plane on each side, and a face that ends in a whole plane can have very different values.", "The cut breaks 9.4 Pd–O (2.00 to 2.06 Å) bonds per nm², for the two new faces together.", "The slab is bare and stoichiometric. A learned potential (PET-OMat) chose its cut and starting positions, from which r²SCAN relaxed it, with its middle held. A reconstruction may have been missed.", "The remaining notes are on the crystal's structure and ground state.", "In our tests on compounds of Rh, Ir, Pd, Pt or Au with oxygen or a halogen, the gap in r²SCAN was typically 30 to 50% narrower than HSE06's, which may itself be too wide."], "caution": "Some of these results are doubtful; see the notes after them.", "values": {"surface_energy_J_per_m2": 0.75, "ionisation_energy_eV": 6.46, "electron_affinity_eV": 5.29, "ionisation_energy_hse06_eV": 7.31, "electron_affinity_hse06_eV": 4.44, "gap_at_face_eV": 0.89, "empty_surface_states_below_conduction_bottom_eV": 0.28, "tensile_surface_stress_averaged_over_directions_N_per_m": -1.2, "outer_atoms_move_out_from_slab_middle_A": {"Pd": -0.67}}, "structure": {"cell": {"a": 13.193, "b": 5.321, "c": 8.016, "beta": 97.72}, "sites": [["Pd", "4a", 0, 0, 0], ["Pd", "4c", 0.25, 0.25, 0], ["P", "8f", 0.1094, 0.3758, 0.2686], ["O", "4e", 0, 0.5136, 0.25], ["O", "8f", 0.1116, 0.2509, 0.0917], ["O", "8f", 0.1129, 0.1894, 0.4113], ["O", "8f", 0.1902, 0.424, 0.788]], "relaxed_in": "r²SCAN", "starting_structure": "a calculated one from the Materials Project", "slab": {"atoms": 66, "thickness_A": 19.6, "surface_cell": {"a": 5.32, "b": 8.02, "gamma": 90.0}}}, "ground_state": {"method": "r²SCAN", "program": "dft", "energy_above_hull_meV_per_atom": 0, "magnetic_order": "none"}, "notes_on_the_results": {"notes": ["Relaxing moves Pd atoms by up to 1.6 Å, so the values are of a face that has rearranged, and may no longer end as it was cut.", "The remaining notes are on the crystal's structure and ground state.", "Learned potentials relaxed some other structures of this formula and put them higher, and DFT didn't calculate them, so one may still be lower."]}, "run_times": {"this_property": ["The learned potential PET-OMat, first guess at the structure, which DFT may not use (22 atoms): 9 s on 4 vCPUs (AMD EPYC).", "The learned potential PET-OMat, screening and relaxations of candidate slabs, 4 runs: from 3.2 min (at most 128 atoms, 1 face) to 13 min (at most 128 atoms, 12 faces) on 16 vCPUs, summing to 25 min.", "r²SCAN relaxation in a fixed cell, 6 runs (cell with vacuum): from 30 s (44 atoms, 8 k-points, 7 steps) to 2.8 min (132 atoms, 12 k-points, 8 steps) on 16 vCPUs (AMD EPYC), summing to 7.8 min.", "r²SCAN single point, 12 runs: from 11 s (22 atoms, 144 k-points) to 76 s (132 atoms, 12 k-points, cell with vacuum) on 16 vCPUs (AMD EPYC), summing to 7.6 min.", "r²SCAN single point, 2 runs: 16 s (22 atoms, 40 k-points) and 64 s (44 atoms, 8 k-points, cell with vacuum) on 4 vCPUs (AMD EPYC).", "r²SCAN single point with band energies, 3 runs (cell with vacuum): from 90 s (66 atoms, 24 k-points, bands at 22 k-points) to 2.1 min (132 atoms, 12 k-points, bands at 17 k-points) on 16 vCPUs (AMD EPYC), summing to 5.2 min.", "r²SCAN single point with band energies, 2 runs (22 atoms, bands at 1 k-point): 10 s (30 k-points) and 18 s (75 k-points) on 4 vCPUs (AMD EPYC).", "HSE06 single point with band energies (22 atoms, 75 k-points, bands at 5 k-points): 47 s on 16 vCPUs (AMD EPYC).", "HSE06 single point, 2 runs (44 atoms, 8 k-points, cell with vacuum): 17 to 25 min each on 16 vCPUs (AMD EPYC).", "HSE06 single point (88 atoms, 6 k-points, cell with vacuum): 44 min on 32 vCPUs (AMD EPYC).", "Together these used 47 vCPU-hours.", "These runs were for 3 cuts of its faces together."]}}